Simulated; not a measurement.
{"formula": "CuGa3P2Se2", "space_group": "P-4m2", "property": "quasiparticle band gap", "method": {"name": "G₀W₀ from r²SCAN with the DFT code's correction for the incomplete basis, without phonons or spin–orbit coupling, but for the values that name the coupling", "program": "The DFT code, with the basis correction from", "known_error": "In our tests on 40 compounds of Cu, G₀W₀ from r²SCAN with the basis correction and the self-energy's diagonal alone missed 26 measured band gaps by 0.3 eV on average (by 14% in the median) and by 0.8 at worst, and was too wide in 6 and too narrow in 20. It lay from 0.19 eV below to 0.78 eV above the 14 measured optical gaps, which excitons can lower, and differed from them by 7% in the median. Spin–orbit coupling was included in those tests."}, "notes": ["For the gap with spin–orbit coupling, each band edge is moved as the coupling moves it in r²SCAN."], "values": {"band_gap_eV": 1.62, "gap_type": "direct", "valence_top_at": "Γ", "conduction_bottom_at": "Γ", "least_direct_gap_eV": 1.62, "numerical_error_eV": 0.25, "quasiparticle_weight_at_valence_top": 0.72, "quasiparticle_weight_at_conduction_bottom": 0.78, "gap_between_the_same_states_in_r²SCAN_eV": 0.85, "gap_between_the_same_states_with_bare_exchange_eV": 9.2, "band_gap_with_spin_orbit_eV": 1.6, "least_direct_gap_with_spin_orbit_eV": 1.6}, "structure": {"cell": {"a": 3.884, "c": 11.143}, "sites": [["Cu", "1a", 0, 0, 0], ["Ga", "1d", 0, 0, 0.5], ["Ga", "2f", 0.5, 0.5, 0.2578], ["P", "2g", 0, 0.5, 0.3783], ["Se", "2g", 0, 0.5, 0.8745]], "relaxed_in": "r²SCAN", "starting_structure": "a calculated one, made by putting other elements into a structure from the Materials Project or the Crystallography Open Database and relaxing it with the learned potential PET-OMat"}, "ground_state": {"method": "r²SCAN", "program": "dft", "energy_above_hull_meV_per_atom": 8, "band_gap_eV": 0.85, "magnetic_order": "none"}, "notes_on_the_results": {"notes": ["On 72 k-points, with the screening and the empty bands cut off at 100 eV, G₀W₀'s gap is an unconverged 1.28 eV between the final edge states. Extrapolating the mesh, from 36 and 72 points, changes that by +0.03 eV. The DFT code's own correction for the incomplete basis, taken from two further runs on that finer mesh, one without it and one with it and with the program's own choice of bands and screening cutoff, changes it by +0.31 eV. The numerical error is about ±0.25 eV, mostly from the basis. The basis's share of that error isn't measured for this crystal, but is taken as 40% of the correction, and at least 0.25 eV.", "The compact d levels of Cu converge very slowly with the basis in GW, so where they form a band edge, the gap rests on the DFT code's correction for that basis, and may be off by a few tenths of an eV.", "As is usual, this G₀W₀ takes only the self-energy's diagonal, and linearises the quasiparticle equation. The weights Z are from the runs without the basis correction.", "The DFT code gives the quasiparticle levels and their correction for the basis, and our own scripts extrapolate them in k-points and interpolate them onto a denser mesh of k-points."]}, "run_times": {"this_property": ["G₀W₀@r²SCAN quasiparticle energies with their ground state (8 atoms, 36 k-points, 432 bands, 100 eV screening cutoff): 77 s on 4 vCPUs (Intel Xeon).", "G₀W₀@r²SCAN quasiparticle energies with their ground state (8 atoms, 72 k-points, 432 bands, 100 eV screening cutoff): 33 s on 16 vCPUs (AMD EPYC).", "r²SCAN single point with band energies (8 atoms, 128 k-points, bands at 15 k-points): 14 s on 4 vCPUs (AMD EPYC).", "G₀W₀@r²SCAN quasiparticle energies without the basis correction, with their ground state (8 atoms, 72 k-points, 432 bands, 100 eV screening cutoff): 63 s on 4 vCPUs (Intel Xeon).", "G₀W₀@r²SCAN quasiparticle energies with the basis correction, with their ground state (8 atoms, 72 k-points, 279 bands, 100 eV screening cutoff): 57 s on 4 vCPUs (Intel Xeon).", "r²SCAN+SOC single point with band energies (8 atoms, 100 k-points, with a search for the band edges over many further k-points): 18 s on 16 vCPUs (AMD EPYC).", "Together these used 28 vCPU-minutes."]}}